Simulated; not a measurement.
{"formula": "Ti3Ta4W2", "space_group": "P-1", "property": "orbital make-up of the electronic states", "method": {"name": "r²SCAN, with Löwdin's projections of the states", "program": "our DFT code", "known_error": "In our tests on 61 crystals, our DFT code and VASP agreed within 0.05 eV on a centre and 1 point on a share nine times in ten, but another choice of orbitals often changes a share by 10 to 60% of itself, and typically moves a centre by 0.1 eV, or by 0.3 for an early metal's d and 0.7 for a metal's p."}, "notes": ["Our DFT code projects the states on free atoms' orbitals, made orthogonal by Löwdin's method, and our own script averages over energy, so counts and shares are approximate.", "A shell's centre is the mean energy of the middle 80% of its filled states, over all its element's atoms, and its marks are the means around their 10% and 90% points. Its count includes its share of the bonds, so a formally empty shell has one too.", "Energies are from the Fermi level, and states are counted down to −17 eV. A shell may have gaps between its marks, so its centre is a mean and needn't be a level. Weight in a distant band can pull a mark far out, and the centre too.", "Densities of states are of both spins, and are converged to about 5%, except beside narrow peaks and in dips. Those at the Fermi level are averaged over about 0.1 eV, so beside a steep edge they take in its tail.", "The rest of the states lies in shells that aren't named, such as most elements' outer s, or in no orbital, as between the atoms. Most metals' empty p shells aren't projected on, so their neighbours' counts and shares take in part of that weight.", "These states are calculated without spin–orbit coupling, which would split Ta 5d and W 5d.", "The remaining notes are on the crystal's structure and ground state.", "r²SCAN can give a metal moments that are too large, or that the real one lacks, and can choose the wrong order."], "caution": "The crystal's structure or ground state is in some doubt; see the notes after the results.", "values": {"filled_shells": {"Ti 3d": {"electrons_per_atom": 2.9, "centre_eV": -1.31, "lower_mark_eV": -3.3, "upper_mark_eV": -0.2}, "Ta 5d": {"electrons_per_atom": 4.1, "centre_eV": -1.86, "lower_mark_eV": -3.8, "upper_mark_eV": -0.4}, "W 5d": {"electrons_per_atom": 5.1, "centre_eV": -1.95, "lower_mark_eV": -3.8, "upper_mark_eV": -0.5}}, "states_at_the_fermi_level_per_eV_per_atom": 1.1, "mean_states_per_eV_per_atom_in_ranges_from_the_fermi_level": {"−1.5 to 0 eV": 1.37, "−0.3 to 0 eV": 1.23, "0 to 0.3 eV": 1.02, "0 to 1.5 eV": 0.7}, "shares_at_the_fermi_level_percent": {"Ti 3d": 40, "Ta 5d": 32, "W 5d": 12, "the rest": 16}, "states_at_the_fermi_level_per_eV_per_atom_of_its_element": {"Ti 3d": 1.33, "Ta 5d": 0.79, "W 5d": 0.58}}, "structure": {"cell": {"a": 5.64, "b": 7.073, "c": 8.427, "alpha": 97.74, "beta": 109.63, "gamma": 97.24}, "sites": [["Ti", "2i", 0.0749, 0.3358, 0.0515], ["Ti", "2i", 0.0929, 0.3196, 0.7287], ["Ti", "2i", 0.2543, 0.99, 0.5152], ["Ta", "2i", 0.0819, 0.3343, 0.3904], ["Ta", "2i", 0.2567, 0.0044, 0.1691], ["Ta", "2i", 0.4162, 0.6608, 0.286], ["Ta", "2i", 0.4222, 0.6748, 0.944], ["W", "2i", 0.2428, 0.9966, 0.8353], ["W", "2i", 0.4166, 0.6643, 0.6126]], "relaxed_in": "r²SCAN", "starting_structure": "a calculated one from the Alexandria database"}, "ground_state": {"method": "r²SCAN", "program": "our DFT code", "energy_above_hull_meV_per_atom": 48, "magnetic_order": "ferromagnetic", "kind_of_order_is_decided_in_this_method": false}, "notes_on_the_results": {"notes": ["Within 1.5 eV of the Fermi level the density of states, per eV and atom and averaged over about 0.1 eV, is highest (1.49) at the lower end of that range. Within 1.5 eV of the Fermi level it is lowest (0.33) at +1.25 eV.", "The remaining notes are on the crystal's structure and ground state.", "The magnetic order is undecided, since the lowest states are too close to rank with confidence."]}, "run_times": {"this_property": ["Our DFT code, r²SCAN single point with density of states (18 atoms, 175 k-points, 1,170-point k-mesh for the density of states, spin-polarised): 9.8 min on 16 vCPUs (Intel Xeon)."]}}